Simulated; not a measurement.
{"formula": "Ag3PtRh3O8", "space_group": "C2/m", "property": "orbital make-up of the electronic states", "method": {"name": "r²SCAN, with Löwdin's projections of the states", "program": "our DFT code", "known_error": "In our tests on 61 crystals, our DFT code and VASP agreed within 0.05 eV on a centre and 1 point on a share nine times in ten, but another choice of orbitals often changes a share by 10 to 60% of itself, and typically moves a centre by 0.1 eV, or by 0.3 for an early metal's d and 0.7 for a metal's p."}, "notes": ["Our DFT code projects the states on free atoms' orbitals, made orthogonal by Löwdin's method, and our own script averages over energy, so counts and shares are approximate.", "A shell's centre is the mean energy of the middle 80% of its filled states, over all its element's atoms, and its marks are the means around their 10% and 90% points. Its count includes its share of the bonds, so a formally empty shell has one too.", "What a shell has below the lowest energy that is counted, as in the 2s bands of N, O and F, is left out, so its count can be short.", "Energies are from the valence-band top, and states are counted down to −12 eV. A shell may have gaps between its marks, so its centre is a mean and needn't be a level. Weight in a distant band can pull a mark far out, and the centre too.", "The shares of the highest filled and the lowest empty state are means over any states that are degenerate with them. Those within 0.3 eV can differ, since a flatter band nearby can outweigh that state.", "The rest of the states lies in shells that aren't named, such as most elements' outer s, or in no orbital, as between the atoms. Most metals' empty p shells aren't projected on, so their neighbours' counts and shares take in part of that weight.", "These states are calculated without spin–orbit coupling, which would split Pt 5d.", "The remaining notes are on the crystal's structure and ground state.", "r²SCAN puts Cu's and Ag's filled d levels too high, so such a compound's gap is typically 0.8 to 1.5 eV too narrow, and can close."], "structure": {"cell": {"a": 10.671, "b": 6.165, "c": 7.183, "beta": 120.31}, "sites": [["Ag", "2a", 0, 0, 0], ["Ag", "4e", 0.25, 0.25, 0], ["Pt", "2d", 0, 0.5, 0.5], ["Rh", "2c", 0, 0, 0.5], ["Rh", "4f", 0.25, 0.25, 0.5], ["O", "4i", 0.1114, 0, 0.3373], ["O", "4i", 0.3887, 0, 0.6607], ["O", "8j", 0.1372, 0.2518, 0.6609]], "relaxed_in": "r²SCAN", "starting_structure": "a calculated one from the Alexandria database"}, "values": {"filled_shells": {"Ag 4d": {"electrons_per_atom": 9.7, "centre_eV": -3.72, "lower_mark_eV": -5.4, "upper_mark_eV": -2.6}, "Pt 5d": {"electrons_per_atom": 7.7, "centre_eV": -4.33, "lower_mark_eV": -7.7, "upper_mark_eV": -1.4}, "Rh 4d": {"electrons_per_atom": 7.3, "centre_eV": -2.37, "lower_mark_eV": -6.7, "upper_mark_eV": -0.4}, "O 2p": {"electrons_per_atom": 4.9, "centre_eV": -4.95, "lower_mark_eV": -7.4, "upper_mark_eV": -1.4}}, "shares_within_0.3_eV_of_the_valence_band_top_percent": {"Rh 4d": 59, "O 2p": 32, "Pt 5d": 3, "Ag 4d": 1, "the rest": 5}, "shares_within_0.3_eV_of_the_conduction_band_bottom_percent": {"Rh 4d": 27, "Pt 5d": 17, "O 2p": 15, "Ag 4d": 4, "the rest": 37}, "shares_of_the_highest_filled_state_percent": {"Rh 4d": 60, "O 2p": 36, "the rest": 4}, "shares_of_the_lowest_empty_state_percent": {"Rh 4d": 29, "Pt 5d": 17, "O 2p": 12, "Ag 4d": 4, "the rest": 38}}, "ground_state": {"method": "r²SCAN", "program": "our DFT code", "energy_above_hull_meV_per_atom": 49, "magnetic_order": "none"}, "run_times": {"this_property": ["Our DFT code, r²SCAN single point with density of states (15 atoms, 7×7×7 k-mesh, 12×12×12 k-mesh for the density of states): 63 s on 16 vCPUs (AMD EPYC)."]}}